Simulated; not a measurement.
{"formula": "ZnBeTe2", "space_group": "Pmn2_1", "property": "point defect", "of": {"defect": "interstitial H"}, "method": {"name": "HSE06 supercell at one k-point, with the atoms held where r²SCAN+rVV10 left them after a search in PBEsol, and corrected for its size", "program": "VASP 6.6.1, with our DFT code for the band gap and the permittivities, and pydefect 0.10.1 for the correction", "known_error": "Hydrogen's levels were 0.09 eV from measured ones on average in eight semiconductors."}, "notes": ["Charges from +1 to −1 were calculated, in a supercell of 48 atoms whose images lie 10.2 Å apart. There, at one mean-value k-point, away from Γ, VASP relaxed twelve defect structures with PBEsol, and then, with r²SCAN+rVV10, the best at each charge that the defect held. A relaxation stops, often at its first step in the second functional, once it is predicted to gain under 4 meV more in the first or 8 meV in the second, and that gain is counted. One that runs out of steps may have up to 50 meV left. The size correction (after Kumagai and Oba) uses a static permittivity of 9.2 to 9.4 by axis.", "Only its likeliest places were calculated, so a lower one may have been missed. Only the nearest neighbours are listed, so longer bonds may be left out.", "The remaining notes are on the crystal's structure and ground state.", "The gap in r²SCAN+rVV10 is typically 20 to 30% too narrow, by our tests.", "With spin–orbit coupling a gap in r²SCAN+rVV10 is usually too narrow, so it needn't be nearer the real one than the gap without."], "caution": "Some of these results are doubtful; see the notes after them.", "values": {"host_band_gap_eV": 2.63, "stable_charges": [1, -1], "transition_levels": [{"charges": "+1/-1", "above_valence_band_eV": 0.9, "below_conduction_band_eV": 1.72}]}, "structure": {"cell": {"a": 4.134, "b": 8.298, "c": 5.859}, "sites": [["Zn", "2a", 0, 0.1342, 0], ["Be", "2a", 0, 0.6169, 0.0014], ["Te", "2a", 0, 0.3887, 0.2672], ["Te", "2a", 0, 0.8625, 0.229]], "relaxed_in": "r²SCAN+rVV10", "starting_structure": "a calculated one from the Alexandria database"}, "ground_state": {"method": "r²SCAN+rVV10", "program": "our DFT code", "energy_above_hull_meV_per_atom": 13, "magnetic_order": "none"}, "notes_on_the_results": {"notes": ["VASP then ran HSE06 on four of the defect's structures and on the perfect cell, with the atoms held. Those are the states that were stable in r²SCAN or might become so, and the hybrid hasn't tested any other charge. The valence-band top is the perfect cell's highest level, moved by r²SCAN's step from its k-point to the true top, and the gap of 2.6 eV is HSE06's by our DFT code. These values leave out spin–orbit coupling, which narrows the ground state's gap by 0.25 eV.", "As the Fermi level rises through the gap, the defect's charge goes from +1 to −1. (+1/−1) lies 0.90 eV above the valence-band top and 1.72 eV below the conduction-band bottom. It takes more than one electron at once (negative U), and there the charge 0 lies 0.49 eV higher.", "Counting from the valence-band top, the study from r²SCAN+rVV10's energies, in the same gap, has (+1/−1) at 0.83 eV.", "At a charge of +1, it has 1 Te at 1.73 Å and 1 Zn at 1.93 Å. At a charge of −1, it has 1 Be at 1.37 Å, and one Be atom has moved 1.2 Å towards it.", "HSE06 often makes so wide a gap too narrow, by a few tenths of an eV or, in the widest, by over 2 eV, so levels may lie further from one edge or both than is given, and one just inside the true gap may be missed."]}, "run_times": {"this_property": ["Our DFT code, r²SCAN single point, 2 runs (8 atoms): 7 s (48 k-points) and 15 s (210 k-points) on 4 vCPUs (AMD EPYC).", "Our DFT code, r²SCAN single point with band energies, 2 runs (8 atoms, 48 k-points): 13 s (bands at 18 k-points) and 26 s (bands at 87 k-points) on 4 vCPUs (AMD EPYC).", "Our DFT code, HSE06 single point with band energies (8 atoms, 64 k-points, bands at 1 k-point): 46 s on 16 vCPUs (Intel Xeon).", "Our DFT code, r²SCAN single point with band energies (8 atoms, 108 k-points, bands at 4 k-points): 11 s on 4 vCPUs (Intel Xeon).", "Our DFT code, r²SCAN DFPT Γ-point phonons, permittivity and Born charges with their ground state (8 atoms, 80 k-points, 350-point k-mesh for the density and further k-points of its own for the field's response): 74 s on 16 vCPUs (Intel Xeon).", "pydefect, finite-size charge corrections, 20 runs: 1 to 3 s each on 4 vCPUs, summing to 41 s.", "Its runs, timed or not, include those on the perfect crystal, and the semilocal search for the defect's structures."]}}